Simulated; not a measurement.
{"formula": "C6H2O2Br4", "space_group": "P2_1/c", "property": "relaxed structure and formation energy", "method": {"name": "r²SCAN+rVV10", "program": "dft", "known_error": "On molecular and organic crystals with hydrogen in our tests, none with a Hubbard U, it put 14 formation energies 0.1 eV per atom below their measured enthalpies, and made volumes 5% too small, on average. Its competing phases and elements may have used any of our builds. Put on one zero, their energies agreed within 0.13 meV per atom in nine of ten, but about one magnetic run in fifty ended in another state."}, "notes": ["The hull is built from a list of measured and predicted phases of these elements, in the same method. Most of those were relaxed by a learned potential and then loosely by DFT, which in a few left the potential's cell as it was.", "The cohesive energy is relative to free atoms, and not to free molecules.", "A label such as C1 counts that element's sites, in the structure's order.", "The formation energy is relative to graphite, H₂ molecules, O₂ molecules and solid Br₂.", "In a crystal of molecules, the gap in r²SCAN+rVV10 was typically 35 to 45% narrower than by G₀W₀ in our tests."], "structure": {"cell": {"a": 8.774, "b": 4.702, "c": 13.445, "beta": 126.94}, "sites": [["C", "4e", 0.067, 0.1877, 0.0978], ["C", "4e", 0.1281, 0.6511, 0.4926], ["C", "4e", 0.1984, 0.0364, 0.0918], ["H", "4e", 0.4231, 0.2224, 0.2318], ["O", "4e", 0.3887, 0.0572, 0.1781], ["Br", "4e", 0.1636, 0.0644, 0.7334], ["Br", "4e", 0.3062, 0.6423, 0.9863]], "relaxed_in": "r²SCAN+rVV10", "before_relaxation": {"source": "a measured one from the Crystallography Open Database", "space_group": "P2_1/c", "cell": {"a": 8.891, "b": 4.732, "c": 13.927, "beta": 127.47}, "sites": [["C", "4e", 0.0653, 0.179, 0.0963], ["C", "4e", 0.1294, 0.646, 0.4938], ["C", "4e", 0.1962, 0.0344, 0.091], ["H", "4e", 0.4094, 0.164, 0.2315], ["O", "4e", 0.3875, 0.0559, 0.1783], ["Br", "4e", 0.1577, 0.0776, 0.7294], ["Br", "4e", 0.3079, 0.6586, 0.9878]]}}, "values": {"formation_energy_eV_per_atom": -0.174, "energy_above_hull_meV_per_atom": 221, "cohesive_energy_eV_per_atom": 4.64, "band_gap_eV": 2.79, "gap_is_direct": false, "least_direct_gap_eV": 2.96, "density_g_per_cm3": 3.19, "volume_Å3_per_atom": 15.84, "magnetic_order": "none", "dimensions_of_bonding": 0, "is_polar": false, "nearest_neighbours_Å": {"H–O": 0.98, "C–O": 1.35, "C–C": 1.39, "C–Br": 1.88}, "neighbours": {"C1 and C2": "2 C at 1.39 to 1.40 Å (121° apart) and 1 Br at 1.88 Å", "C3": "1 O at 1.35 Å and 2 C at 1.40 Å", "H": "1 O at 0.98 Å, facing 1 O at 2.07 Å (O–H···O 145°)", "O": "1 H at 0.98 Å and 1 C at 1.35 Å", "Br1 and Br2": "1 C at 1.88 Å"}, "lowest_mixture_of_other_formulas": [{"formula": "C", "share_of_atoms": 0.381}, {"formula": "(H3O)Br", "space_group": "R3m", "share_of_atoms": 0.238, "formation_energy_eV_per_atom": -0.827, "structure_is_from": "the Materials Project"}, {"formula": "Br2", "share_of_atoms": 0.238}, {"formula": "CO2", "space_group": "Pa-3", "share_of_atoms": 0.143, "formation_energy_eV_per_atom": -1.384, "structure_is_from": "the Materials Project"}], "energy_above_that_mixture_meV_per_atom": 221}, "measured": ["Measured at 303 K: a = 8.891 Å, b = 4.732 Å, c = 13.927 Å and β = 127.47° (Thalladi et al., Acta Crystallographica B, 1999; COD 2105534). The relaxed volume is 4.7% smaller. In the measured cell, the relaxed fractional coordinates put every atom but H within 0.08 Å of its measured place, and every H within 0.31 Å. A measured place of H is often rough, above all where it was found with X-rays, which hardly see H and put it too near the atom that it is bonded to."], "notes_on_the_results": {"notes": ["DFT reaches this structure both by itself and after a learned potential has taken the relaxation's first steps. No distortion of lower symmetry was looked for, except any that an order of spins or orbitals brings, so the crystal may be unstable against one.", "The strongest bonds, judged by their lengths, form separate C₆H₂O₂Br₄ groups, and the shortest contact between those is H–O at 2.07 Å. Between atoms other than H it is O–O at 2.92 Å.", "No other structure of this formula was found to lie lower.", "No moments survive from a start with parallel spins.", "The band gap is indirect, from the zone-boundary point k = (0.5, 0.5, 0) to Γ. The least direct gap lies at the zone-boundary point k = (0.5, 0.5, 0). Here k is in the reciprocal axes of the conventional cell."]}, "run_times": {"relaxation_and_ground_state": ["The learned potential PET-MAD, first guess at the structure, which DFT may not use (28 atoms): 23 s on 4 vCPUs (AMD EPYC).", "r²SCAN+rVV10 single point, 2 runs (28 atoms, 24 k-points, spin-polarised): 10 to 11 s each on 16 vCPUs (AMD EPYC).", "r²SCAN+rVV10 relaxation, 4 runs (28 atoms): from 9 s (16 k-points, 5 steps) to 21 s (24 k-points, 11 steps) on 16 vCPUs (AMD EPYC), summing to 57 s.", "r²SCAN+rVV10 single point with band energies, 2 runs (28 atoms, 24 k-points): 13 s (bands at 41 k-points) and 14 s (bands at 58 k-points) on 16 vCPUs (AMD EPYC).", "Together these used 30 vCPU-minutes."]}}